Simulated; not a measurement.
{"formula": "BaMg4Mn6O15", "space_group": "Im-3m", "property": "electric field gradients and quadrupole couplings", "method": {"name": "r²SCAN+U (U = 1.7 eV on Mn)", "program": "dft", "known_error": "In our tests on 74 crystals, none a known magnet or with a U, 83 quadrupole couplings lay typically 10% from the measured ones, but small ones can be far off, and in four salts with nearly degenerate d orbitals Fe's Mössbauer splittings were mostly 1.6 to 3 times too large."}, "notes": ["The gradients are for atoms at rest. Vzz is the tensor's principal value of largest size. A coupling is the size of eQVzz/h, for the isotope's tabulated quadrupole moment Q (Stone, IAEA, INDC(NDS)-0833, 2021). A site's number counts its element's sites in the structure's order.", "The gradients are those of the magnetic state, whose order, uneven filling of the orbitals or slight distortion can give a site a gradient or an asymmetry that the structure's symmetry forbids. Where it makes a site's atoms differ, the largest is given. An NQR line leaves out the hyperfine field of that order, which would split it.", "The remaining notes are on the crystal's structure and ground state.", "r²SCAN+U can choose the wrong magnetic order, or give one to a crystal that really has none."], "caution": "Some of these results are doubtful; see the notes after them.", "values": {"sites": {"Ba": {"Vzz_1e21_V_per_m2": 0.0}, "Mg": {"Vzz_1e21_V_per_m2": 0.85, "asymmetry": 0.0, "isotope": "25Mg", "quadrupole_coupling_size_MHz": 4.09, "highest_NQR_line_MHz": 1.23}, "Mn": {"Vzz_1e21_V_per_m2": -1.98, "asymmetry": 0.0, "Vzz_axis": "along ⟨100⟩ (towards a neighbouring O)", "isotope": "55Mn", "quadrupole_coupling_size_MHz": 15.8, "highest_NQR_line_MHz": 4.73}, "O1": {"Vzz_1e21_V_per_m2": -9.63, "asymmetry": 0.0, "isotope": "17O", "quadrupole_coupling_size_MHz": 5.96, "highest_NQR_line_MHz": 1.79}, "O2": {"Vzz_1e21_V_per_m2": -4.66, "asymmetry": 0.5, "isotope": "17O", "quadrupole_coupling_size_MHz": 2.88, "highest_NQR_line_MHz": 0.828}}}, "structure": {"cell": {"a": 8.273}, "sites": [["Ba", "2a", 0, 0, 0], ["Mg", "8c", 0.25, 0.25, 0.25], ["Mn", "12d", 0.25, 0, 0.5], ["O", "6b", 0, 0.5, 0.5], ["O", "24h", 0, 0.266, 0.266]], "relaxed_in": "r²SCAN+U (U = 1.7 eV on Mn)", "starting_structure": "a guess, made by putting other elements into another crystal's structure, and relaxing or resizing it with learned potentials"}, "ground_state": {"method": "r²SCAN+U", "program": "dft", "energy_above_hull_meV_per_atom": 2, "magnetic_order": "ferromagnetic"}, "notes_on_the_results": {"notes": ["At Mn, a coarser mesh of k-points changes the gradient by 6%.", "Among the atoms of Mn, Vzz lies along 3 different directions.", "By Löwdin's projections, Mn's d orbitals hold 5.04 electrons, and dxy + dx²−y² − (dxz + dyz)/2 − dz² is −0.24, with z along the axis of Vzz. These counts move charge from anions to cations, so they compare only between sites with like neighbours, and to about 0.03 electron. A positive imbalance makes Vzz more positive, but uneven p orbitals, which aren't counted, often outweigh it.", "At Mg, O1 and O2, a coarser mesh of k-points may change the gradient by up to a quarter, or by 0.04 × 10²¹ V/m² where it is small.", "The remaining notes are on the crystal's structure and ground state.", "The crystal's relaxation began in space group R32 with 26 atoms in the primitive cell, and ended within 0.03 Å of the higher symmetry of space group Im-3m.", "The electrons with a U may settle in several states, and this is the lowest that a search found in this cell.", "The crystal comes out as a metal with its U, which suits insulators: a U favours moments, and an order of charges or orbitals that would open a gap can be missed."]}, "run_times": {"this_property": ["r²SCAN+U single point with electric field gradients, 2 runs (26 atoms, spin-polarised): 59 s (6×6×6 k-mesh) and 62 s (7×7×7 k-mesh) on 16 vCPUs (AMD EPYC).", "r²SCAN+U single point (26 atoms, 432 k-points, spin-polarised): 1.8 min on 16 vCPUs (AMD EPYC).", "Together these used 61 vCPU-minutes."]}}